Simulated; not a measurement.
{"formula": "Pb3SeS2", "space_group": "C2/c", "property": "orbital make-up of the electronic states", "method": {"name": "r²SCAN+rVV10, with Löwdin's projections of the states", "program": "our DFT code", "known_error": "In our tests on 61 crystals, our DFT code and VASP agreed within 0.05 eV on a centre and 1 point on a share nine times in ten, but another choice of orbitals often changes a share by 10 to 60% of itself, and typically moves a centre by 0.1 eV, or by 0.3 for an early metal's d and 0.7 for a metal's p."}, "notes": ["Our DFT code projects the states on free atoms' orbitals, made orthogonal by Löwdin's method, and our own script averages over energy, so counts and shares are approximate.", "A shell's centre is the mean energy of the middle 80% of its filled states, over all its element's atoms, and its marks are the means around their 10% and 90% points. Its count includes its share of the bonds, so a formally empty shell has one too.", "Energies are from the valence-band top, and states are counted down to −17 eV. A shell may have gaps between its marks, so its centre is a mean and needn't be a level. Weight in a distant band can pull a mark far out, and the centre too.", "The shares of the highest filled and the lowest empty state are means over any states that are degenerate with them. Those within 0.3 eV can differ, since a flatter band nearby can outweigh that state.", "The rest of the states lies in shells that aren't named, such as most elements' outer s, or in no orbital, as between the atoms.", "These states are calculated without spin–orbit coupling, which would split Pb 6p and Se 4p, and could mix or swap the make-up of the band edges.", "The remaining notes are on the crystal's structure and ground state.", "The ground state's two gaps alone don't show whether spin–orbit coupling has inverted the bands.", "Without spin–orbit coupling, the gap in r²SCAN+rVV10 of a compound of Pb, Bi or Po can be far wider than the real one, as it is in PbTe and Bi₂Te₃.", "With spin–orbit coupling a gap in r²SCAN+rVV10 is usually too narrow, unless the bands are inverted, so it needn't be nearer the real one than the gap without."], "structure": {"cell": {"a": 7.354, "b": 12.762, "c": 7.359, "beta": 109.51}, "sites": [["Pb", "4c", 0.25, 0.25, 0], ["Pb", "8f", 0.2411, 0.0866, 0.5015], ["Se", "4e", 0, 0.5805, 0.25], ["S", "4e", 0, 0.2538, 0.25], ["S", "4e", 0, 0.9154, 0.25]], "relaxed_in": "r²SCAN+rVV10", "starting_structure": "a calculated one from the Alexandria database"}, "values": {"filled_shells": {"Pb 6s": {"electrons_per_atom": 1.9, "centre_eV": -7.5, "lower_mark_eV": -9.8, "upper_mark_eV": -1.6}, "Pb 6p": {"electrons_per_atom": 1.5, "centre_eV": null, "lower_mark_eV": null, "upper_mark_eV": -1.7}, "Se 4p": {"electrons_per_atom": 4.6, "centre_eV": -2.56, "lower_mark_eV": -5.9, "upper_mark_eV": -1.0}, "S 3p": {"electrons_per_atom": 4.7, "centre_eV": -2.72, "lower_mark_eV": -5.7, "upper_mark_eV": -1.1}}, "shares_within_0.3_eV_of_the_valence_band_top_percent": {"S 3p": 40, "Pb 6s": 25, "Se 4p": 23, "Pb 6p": 8, "the rest": 3}, "shares_within_0.3_eV_of_the_conduction_band_bottom_percent": {"Pb 6p": 70, "S 3p": 4, "Se 4p": 2, "Pb 6s": 2, "the rest": 23}, "shares_of_the_highest_filled_state_percent": {"S 3p": 41, "Pb 6s": 28, "Se 4p": 28, "Pb 6p": 1, "the rest": 1}, "shares_of_the_lowest_empty_state_percent": {"Pb 6p": 75, "the rest": 25}}, "ground_state": {"method": "r²SCAN+rVV10", "program": "our DFT code", "energy_above_hull_meV_per_atom": 6, "magnetic_order": "none"}, "notes_on_the_results": {"notes": ["Part of Pb 6p lies far down, among the s bands, which pull its lower mark down to −12.9 eV, and can pull its centre too, which comes out at −4.42 eV, so neither is given as a value."]}, "run_times": {"this_property": ["Our DFT code, r²SCAN+rVV10 single point with density of states (12 atoms, 5×5×5 k-mesh, 648-point k-mesh for the density of states): 22 s on 16 vCPUs (AMD EPYC)."]}}